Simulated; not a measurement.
{"material": "amorphous Hf₃₇Al₂₈Y₂₆La₉ oxide", "family": "amorphous high-κ oxides", "design": {"base": "Hf", "second": "Y", "second_percent": 26, "third": "Al", "third_percent": 28, "fourth": "La", "fourth_percent": 9, "nitrogen": 0}, "nominal_atomic_percent": {"Al": 10.43, "Hf": 13.78, "La": 3.35, "O": 62.76, "Y": 9.68}, "method": "One cell of this glass, which learned potentials quenched from the melt and DFT then relaxed. One cell's values scatter about the glass's. Springs kept the hot anions from pairing. So fast a quench leaves more disorder than a real glass has, and the composition may really crystallise or unmix. VASP then calculated the cells in r²SCAN+rVV10 at one k-point, without spin. A cell counts as relaxed if no force is over 0.15 eV/Å. A learned potential proposes how the ions follow a strain or a field, and directions in which it slides are pinned. That can leave one cell's modulus a fifth too high. The moduli are Voigt's averages, an upper bound. Neighbours are counted within 1.32 times the cation's usual distance to its three nearest anions, and their means are over the cations. The mean bond length averages each kind of bond's median. The formation energy is from the elements' crystals and molecules, whose runs had their own cutoff and k-meshes, with no correction. The electrons' responses are plain r²SCAN's. The spectrum is of independent electrons on a finer mesh, with the empty bands raised by HSE06's shift. Tauc's line is fitted where α is 30,000 to 200,000 per cm, and no gap is given where it ends well below the cells' lowest transitions. The index is at 633 nm, from ε∞ in a finite field, with that spectrum's dispersion.", "check_against_measurements": {"summary": "Against measurements on dense films and bulk glasses of oxides and oxynitrides, this method's mean error, and its root-mean-square error in a change, were: density 1% low and 5% (45 cases); Young's modulus 18% low and 21% (29 cases); index 1% high and 3% (34 cases); dielectric constant κ 3% low and 37% (76 cases); Tauc gap 13% low and 23% (31 cases, and 1 with no value). Over amorphous materials of all sorts, they were 1% high and 2% for 50 bond lengths, and 1% high and 13% for 53 coordination numbers. No formation energy or thermal conductivity was compared.", "properties": {"density": {"bar": "met", "least_change_taken_as_resolved": "12%"}, "Young's modulus": {"bar": "missed, with an error in a change of 21% (23% among films), against a bar of 11% and 64% for predicting no change", "least_change_taken_as_resolved": "26%"}, "refractive index": {"bar": "missed, with an error in a change of 4.1% among films, against a bar of 3.5% and 19% for predicting no change", "least_change_taken_as_resolved": "7%"}, "dielectric constant κ": {"bar": "missed, with an error in a change of 37% (45% among films), against a bar of 15% and 90% for predicting no change", "least_change_taken_as_resolved": "57%"}, "Tauc gap": {"bar": "missed, with an error in a change of 23%, against a bar of 9% and 39% for predicting no change", "least_change_taken_as_resolved": "26%"}, "mean bond length": {"bar": "missed, with an error in a change of 2.7% among films, against a bar of 2% and 22% for predicting no change", "least_change_taken_as_resolved": "4%"}, "mean coordination number": {"bar": "missed, with an error in a change of 13% (15% among films), against a bar of 10% and 69% for predicting no change", "least_change_taken_as_resolved": "17%"}}}, "atoms_in_the_cell": {"Al": 11, "Hf": 14, "La": 3, "O": 64, "Y": 10}, "density_g_per_cm3": 6.259, "youngs_modulus_gpa": 110.347, "mean_coordination": 5.605, "mean_bond_length_angstrom": 2.124, "formation_energy_ev_per_atom": -3.627, "static_dielectric_constant": 14.241, "refractive_index": 1.921, "tauc_gap_ev": 5.75, "bulk_modulus_gpa": 102.923, "shear_modulus_gpa": 41.757, "electronic_dielectric_constant": 3.6, "hse06_gap_between_levels_at_gamma_ev": 5.31, "failures": [], "structure_from_the_learned_potential": {"cubic_cell_side_angstrom": 11.103, "positions_angstrom": {"Al": [[4.202, 6.924, 9.759], [1.444, 6.005, 10.715], [4.499, 2.81, 5.075], [8.183, 8.505, 7.465], [1.037, 8.66, 6.272], [0.35, 10.361, 2.837], [1.847, 8.864, 9.5], [4.318, 5.069, 2.794], [2.931, 3.368, 0.574], [7.904, 1.333, 2.689], [0.825, 6.322, 8.014]], "Hf": [[6.351, 0.52, 0.471], [8.022, 5.311, 7.943], [7.274, 3.775, 5.04], [5.864, 4.14, 10.808], [4.775, 8.988, 7.465], [9.608, 10.808, 5.526], [7.48, 0.061, 8.011], [3.075, 9.123, 4.25], [1.242, 6.826, 2.831], [7.23, 8.717, 10.245], [8.592, 8.973, 2.281], [3.381, 0.399, 9.632], [10.0, 7.376, 10.825], [1.66, 3.085, 8.913]], "La": [[1.443, 4.631, 5.433], [6.124, 11.052, 4.9], [10.458, 10.947, 10.305]], "O": [[0.198, 8.732, 10.198], [8.417, 7.078, 9.512], [2.593, 7.362, 10.364], [10.223, 3.503, 1.361], [5.147, 4.053, 3.962], [8.631, 4.014, 6.458], [6.077, 2.261, 5.61], [8.586, 1.32, 9.125], [5.473, 7.706, 10.699], [8.264, 6.979, 6.672], [3.238, 2.371, 10.247], [1.718, 10.656, 10.074], [7.827, 9.776, 6.272], [1.105, 2.705, 4.453], [3.544, 9.492, 8.952], [2.774, 8.109, 2.464], [10.62, 8.798, 2.871], [5.524, 10.908, 7.286], [0.498, 6.587, 0.981], [4.754, 8.533, 5.503], [4.339, 0.002, 0.423], [10.426, 8.948, 5.955], [9.257, 4.205, 8.958], [8.29, 2.838, 3.498], [6.103, 1.093, 2.495], [10.924, 0.337, 4.148], [2.34, 2.304, 1.799], [2.25, 9.934, 5.976], [0.089, 6.17, 9.588], [6.775, 9.47, 1.206], [8.285, 1.144, 0.971], [4.687, 9.888, 3.259], [11.015, 6.132, 6.565], [3.514, 3.655, 6.213], [2.583, 5.376, 3.109], [7.917, 5.514, 4.137], [4.3, 7.054, 8.004], [8.887, 7.067, 1.48], [5.202, 6.623, 2.829], [4.39, 4.164, 1.248], [0.023, 2.241, 9.64], [4.324, 5.207, 9.946], [10.841, 0.47, 6.872], [11.056, 0.218, 1.446], [3.802, 1.261, 4.635], [1.575, 7.685, 4.81], [7.596, 4.451, 0.581], [6.549, 10.592, 9.845], [6.057, 2.219, 10.614], [10.824, 5.722, 3.64], [2.092, 5.07, 8.119], [7.885, 8.179, 3.921], [9.01, 9.185, 0.154], [8.323, 10.92, 3.564], [6.541, 8.474, 8.224], [6.249, 5.246, 6.296], [1.767, 4.331, 10.825], [8.319, 1.086, 6.4], [0.745, 3.026, 7.092], [6.472, 4.499, 8.87], [1.403, 8.037, 7.886], [8.754, 9.673, 8.673], [2.068, 10.55, 3.206], [2.612, 1.392, 8.048]], "Y": [[6.317, 6.901, 4.752], [0.299, 2.165, 2.551], [9.058, 2.948, 10.722], [1.659, 1.148, 5.947], [4.536, 4.901, 7.686], [9.703, 7.012, 5.006], [4.801, 8.41, 1.601], [8.966, 4.976, 2.3], [3.708, 0.763, 2.488], [9.805, 2.431, 7.558]]}}, "structure_relaxed_by_dft": {"cubic_cell_side_angstrom": 11.079, "positions_angstrom": {"Al": [[4.192, 6.908, 9.732], [1.437, 5.989, 10.695], [4.492, 2.808, 5.048], [8.164, 8.484, 7.45], [1.026, 8.634, 6.268], [0.346, 10.328, 2.838], [1.857, 8.855, 9.497], [4.309, 5.061, 2.788], [2.919, 3.356, 0.571], [7.891, 1.33, 2.678], [0.827, 6.316, 8.002]], "Hf": [[6.339, 0.507, 0.476], [8.008, 5.307, 7.927], [7.273, 3.756, 5.035], [5.85, 4.124, 10.787], [4.747, 8.96, 7.442], [9.581, 10.786, 5.523], [7.449, 0.066, 7.997], [3.065, 9.101, 4.246], [1.231, 6.822, 2.828], [7.21, 8.691, 10.215], [8.571, 8.973, 2.273], [3.418, 0.397, 9.579], [9.983, 7.365, 10.806], [1.658, 3.071, 8.897]], "La": [[1.419, 4.623, 5.42], [6.101, 11.02, 4.888], [10.44, 10.925, 10.263]], "O": [[0.219, 8.72, 10.208], [8.404, 7.063, 9.458], [2.589, 7.343, 10.355], [10.208, 3.503, 1.339], [5.161, 4.048, 3.945], [8.634, 4.013, 6.443], [6.057, 2.255, 5.608], [8.556, 1.322, 9.105], [5.469, 7.676, 10.67], [8.22, 6.969, 6.638], [3.238, 2.357, 10.227], [1.731, 10.65, 10.01], [7.8, 9.762, 6.265], [1.084, 2.693, 4.439], [3.56, 9.443, 8.966], [2.76, 8.097, 2.451], [10.609, 8.753, 2.883], [5.478, 10.891, 7.301], [0.485, 6.564, 0.982], [4.753, 8.526, 5.474], [4.33, 11.062, 0.429], [10.393, 8.931, 5.947], [9.253, 4.208, 8.942], [8.295, 2.823, 3.491], [6.092, 1.097, 2.496], [10.907, 0.324, 4.154], [2.322, 2.297, 1.793], [2.25, 9.903, 5.976], [0.085, 6.163, 9.567], [6.763, 9.456, 1.199], [8.269, 1.136, 0.962], [4.675, 9.879, 3.25], [10.986, 6.154, 6.555], [3.497, 3.674, 6.159], [2.578, 5.369, 3.117], [7.905, 5.499, 4.131], [4.307, 7.024, 7.974], [8.866, 7.056, 1.479], [5.175, 6.619, 2.823], [4.378, 4.147, 1.251], [0.02, 2.226, 9.62], [4.312, 5.191, 9.932], [10.813, 0.46, 6.882], [11.002, 0.201, 1.449], [3.793, 1.257, 4.619], [1.572, 7.666, 4.808], [7.577, 4.439, 0.583], [6.533, 10.567, 9.823], [6.031, 2.2, 10.576], [10.803, 5.701, 3.639], [2.087, 5.064, 8.1], [7.849, 8.168, 3.901], [8.991, 9.161, 0.153], [8.312, 10.889, 3.547], [6.522, 8.476, 8.198], [6.244, 5.215, 6.288], [1.757, 4.315, 10.794], [8.293, 1.097, 6.373], [0.746, 3.019, 7.079], [6.469, 4.472, 8.855], [1.401, 8.032, 7.889], [8.73, 9.656, 8.659], [2.06, 10.525, 3.199], [2.632, 1.402, 8.014]], "Y": [[6.299, 6.875, 4.743], [0.284, 2.157, 2.538], [9.033, 2.945, 10.693], [1.656, 1.146, 5.933], [4.532, 4.858, 7.671], [9.665, 7.005, 4.977], [4.777, 8.412, 1.586], [8.956, 4.966, 2.292], [3.693, 0.764, 2.471], [9.784, 2.425, 7.545]]}}, "run_times": ["melt and quench on the learned potential PET-MAD-S 1.6 (with VASP's single points, to correct its pressure), 6 runs (97 to 102 atoms): 7,009 to 11,904 s each on 4 vCPUs (AMD EPYC).", "r²SCAN+rVV10 relaxation in VASP, 6 runs (97 to 102 atoms): 347 to 1,379 s each on 16 vCPUs (AMD EPYC).", "r²SCAN response to a field in VASP, 4 runs (97 to 102 atoms): 1,007 to 2,580 s each on 16 vCPUs (AMD EPYC, Intel Xeon).", "r²SCAN+rVV10 force constants in VASP, 4 runs (97 to 102 atoms): 493 to 1,119 s each on 16 vCPUs (AMD EPYC, Intel Xeon).", "r²SCAN+rVV10 elastic constants in VASP, 6 runs (97 to 102 atoms): 893 to 2,672 s each on 16 vCPUs (AMD EPYC, Intel Xeon).", "HSE06 levels in VASP, 4 runs (97 to 102 atoms): 286 to 449 s each on 16 vCPUs (AMD EPYC).", "r²SCAN optical spectrum in VASP, 4 runs (97 to 102 atoms): 774 to 1,197 s each on 16 vCPUs (AMD EPYC, Intel Xeon)."]}